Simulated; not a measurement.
{"formula": "NaGaP", "space_group": "C2/m", "property": "refractive index and optical absorption", "method": {"name": "r²SCAN by independent particles, moved to HSE06's gap, without excitons, local fields, phonons or spin–orbit coupling", "program": "dft", "known_error": "In our tests on 54 crystals with direct gaps over 1.2 eV, it missed the refractive index measured below the gap by 3% on average, while Abbe numbers were about a quarter too high, and absorption near the edge was often only half the measured."}, "notes": ["The onsets share the error of HSE06's gap. In our tests on 150 semiconductors to which it gave 1 to 4 eV, HSE06 missed the measured gap by 0.3 eV on average, and was up to about 1 eV too narrow in ionic ones.", "Coordinates of k are in the reciprocal axes of the conventional cell."], "caution": "Some of these results are doubtful; see the notes after them.", "structure": {"cell": {"a": 9.583, "b": 3.865, "c": 7.024, "beta": 100.09}, "sites": [["Na", "4i", 0.125, 0, 0.3443], ["Ga", "4i", 0.3812, 0, 0.0511], ["P", "4i", 0.1783, 0, 0.7708]], "relaxed_in": "r²SCAN", "starting_structure": "a calculated one from the Alexandria database"}, "values": {"refractive_index_at_long_wavelengths": 2.96, "electronic_permittivity": 8.74, "refractive_index_at_589_nm": 3.44, "refractive_index_at_589_nm_by_polarisation": {"nearly perpendicular to the ab plane": 3.12, "along b": 3.47, "at 4° from a": 3.72}, "birefringence_at_long_wavelengths": 0.382, "birefringence_at_589_nm": 0.597, "abbe_number": null, "onset_of_direct_absorption_at_1_per_μm_eV": 1.42, "onset_above_band_gap_eV": 0.37, "onset_of_direct_absorption_at_10_per_μm_eV": 2.4, "direct_absorption_at_589_nm_per_μm": 6.6, "efficiency_of_an_ideal_solar_cell_0.5_μm_thick_by_direct_absorption_percent": 21.5}, "ground_state": {"method": "r²SCAN", "program": "dft", "energy_above_hull_meV_per_atom": 0, "magnetic_order": "none"}, "notes_on_the_results": {"notes": ["Every transition is moved up by 0.31 eV, which makes the least direct gap 1.39 eV, as in HSE06. The band gap in HSE06 is 1.05 eV, and without phonons nothing is absorbed between the two.", "The transition across r²SCAN's least direct gap, at a point near k = (0.64, 0, −0.13), is allowed: its Kane energy 2|p|²/m is 2.46 eV, as a mean over polarisations.", "Some polarisation reaches 1 per μm at 1.39 eV, and at 2.20 eV all of them do, a spread of 0.81 eV. The first polarisation lies at 15° from a and the last nearly perpendicular to the ab plane, 84° apart.", "Up to 8 eV, the mean ε₂, smoothed by 0.1 eV, has peaks of 8.1 at 3.0 eV and 16 at 4.8 eV.", "Light of 589 nm lies above the direct gap, so the index there is the real part of a complex one, which we haven't tested and which can change fast with the wavelength. The mean index rises by 0.2388 from 656 to 486 nm, for an Abbe number of 10.2, which doesn't count, since the crystal absorbs at or near those wavelengths.", "Sunlight (AM1.5G) offers 45.7 mA/cm² above the band gap of 1.05 eV, of which a film 500 nm thick on a mirror, with no reflection at its front, absorbs 31.3 by direct transitions. With only the radiative loss of a perfect absorber with that gap, a film's efficiency would be 21.5%. With so indirect a gap a real film also absorbs with a phonon's help, as silicon does, and could be far more efficient.", "The remaining notes are on the crystal's structure and ground state.", "At its size, the gap in r²SCAN is typically 20 to 40% too narrow, by our tests, and can be under half the real one."]}, "run_times": {"this_property": ["HSE06 single point with band energies (6 atoms, 147 k-points, bands at 9 k-points): 10 s on 16 vCPUs (AMD EPYC).", "r²SCAN single point with independent-particle optics (6 atoms, 240 k-points, 52 bands, k·p interpolation between the k-points): 32 s on 4 vCPUs (Intel Xeon).", "r²SCAN single point with independent-particle optics (6 atoms, 240 k-points, 1 k-point for the optics, 10 empty bands): 23 s on 4 vCPUs (Intel Xeon).", "Together these used 6.3 vCPU-minutes."]}}